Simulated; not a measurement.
{"material": "amorphous C₄₃B₃₈Si₁₉ at 2.527 g/cm³", "nominal_atomic_percent": {"B": 38.0, "C": 43.0, "Si": 19.0}, "how_its_cells_were_made": "Learned potentials (NEPs) cooled 6 melts of about 100 atoms (starting temperature 3200 to 3600 K) at 7 to 30 K/ps, at the stated density. Of several coolings of each, the amorphous one of lowest energy was annealed by the learned potential PET-MAD. The amorphous ones were 6 from the NEP fitted to PBEsol. VASP, in r²SCAN+rVV10 without spin, then relaxed each glass's atoms at 0 K. Springs hindered gas molecules from forming while it was hot. The density is an input. So fast a quench leaves far more dangling bonds than a real film has, and the composition may really crystallise or unmix.", "cell": "Number 3 of 6. One cell's values scatter about the glass's.", "atoms_in_the_cell": {"B": 38, "C": 43, "Si": 19}, "structure": {"method": "A learned potential's quench, last relaxed in r²SCAN+rVV10 by our DFT code.", "cubic_cell_side_angstrom": 9.865, "positions_angstrom": {"B": [[0.52, 8.87, 8.05], [6.68, 7.02, 2.54], [0.4, 5.52, 6.02], [6.02, 6.26, 0.34], [4.01, 9.35, 1.67], [3.62, 8.82, 6.14], [4.26, 5.56, 5.25], [9.21, 4.34, 3.99], [4.18, 7.69, 3.73], [4.21, 0.65, 4.36], [1.78, 3.49, 5.13], [5.45, 7.66, 7.78], [8.2, 5.07, 1.46], [9.43, 8.14, 0.08], [2.64, 3.61, 1.69], [2.97, 5.97, 2.85], [6.81, 6.4, 7.51], [6.85, 8.03, 5.2], [3.52, 6.5, 7.79], [6.29, 9.29, 2.6], [7.56, 8.4, 2.11], [5.2, 9.06, 4.15], [1.95, 7.43, 5.0], [8.41, 0.26, 5.78], [1.21, 0.1, 6.15], [7.66, 8.77, 7.23], [2.37, 9.61, 3.91], [9.83, 6.95, 8.04], [8.26, 9.37, 3.4], [0.1, 0.95, 3.74], [5.9, 7.61, 3.83], [0.05, 3.23, 0.55], [9.26, 8.0, 5.67], [5.86, 0.59, 9.81], [7.97, 1.49, 8.13], [0.82, 5.22, 1.83], [4.92, 3.11, 4.91], [6.9, 4.42, 5.44]], "C": [[3.79, 4.89, 2.06], [8.47, 4.08, 0.23], [3.72, 9.16, 3.25], [7.28, 1.34, 9.6], [3.27, 6.56, 4.37], [7.97, 3.45, 4.71], [0.39, 1.67, 0.37], [0.45, 4.24, 5.13], [1.53, 0.81, 3.12], [0.27, 5.48, 7.66], [9.11, 2.57, 7.68], [6.27, 6.88, 8.87], [6.61, 7.72, 6.69], [7.46, 0.51, 7.05], [9.84, 0.93, 5.34], [4.75, 9.77, 5.57], [4.94, 2.73, 6.41], [2.37, 3.07, 8.25], [4.25, 2.07, 3.87], [8.69, 8.79, 1.1], [6.27, 2.97, 2.09], [0.42, 6.9, 5.13], [4.74, 0.8, 8.64], [9.2, 8.18, 7.25], [2.16, 8.98, 5.36], [1.23, 4.17, 0.83], [1.5, 0.19, 7.74], [3.31, 2.22, 1.08], [3.87, 8.03, 7.49], [3.99, 5.32, 6.79], [6.77, 5.78, 1.67], [9.03, 8.3, 2.55], [5.22, 3.79, 9.28], [1.64, 6.55, 2.15], [8.14, 8.87, 4.89], [0.69, 7.74, 9.19], [7.12, 4.9, 6.99], [8.64, 1.09, 2.87], [2.84, 9.13, 0.61], [2.96, 6.08, 9.21], [9.29, 5.12, 2.65], [5.47, 4.64, 4.59], [5.42, 0.11, 1.43]], "Si": [[3.9, 2.44, 9.22], [8.64, 4.34, 8.14], [5.44, 4.22, 7.47], [7.53, 2.43, 3.27], [3.26, 9.46, 8.61], [0.14, 6.86, 3.21], [3.12, 3.57, 6.62], [8.7, 0.82, 0.94], [4.33, 5.29, 0.3], [6.82, 3.11, 0.29], [0.88, 1.85, 8.41], [1.93, 0.92, 1.26], [9.34, 2.66, 5.83], [1.7, 4.73, 8.92], [2.12, 7.38, 0.51], [5.55, 4.62, 2.71], [4.8, 1.82, 2.1], [2.39, 2.55, 3.51], [5.51, 0.98, 6.9]]}}, "density": {"method": "It's an input.", "g_per_cm3": 2.53}, "pressure": {"method": "The static pressure at that density, in r²SCAN+rVV10 by our DFT code.", "known_error": "It was within 1.5 GPa of VASP's in 19 films. It depends on the quench, and isn't a prediction of a deposited film's stress.", "gpa": -5.4}, "thermal_conductivity": {"method": "Calculated by the harmonic theory of Allen and Feldman, in r²SCAN+rVV10 without spin, by our plane-wave PAW DFT code. That relaxed the cell's atoms again at its volume, to 0.003 eV/Å, and found its force constants by perturbation theory, at 500 eV and the k-point (¼, ¼, ¼). They were interpolated to 4×4×4 wavevectors, with the long-ranged forces of the Born charges. A mode's diffusivity sums its couplings to the others by the heat flux, and we gave that sum's delta function a Gaussian's standard deviation of 2.1 meV, which is four spacings of the lower half of the modes. The modes have Bose–Einstein statistics, and the structure is frozen at every temperature. Anharmonicity, the long free paths of sound waves, any electrons' heat and a film's interfaces are left out.", "known_error": "It failed its check, and can read far too low. For 17 films of silicon nitride, silicon and carbon at room temperature, it gave a median 0.7 of the measured value, and 0.4 to 1.0 for eight in ten. It told them apart no better than one constant does. Hydrogenated silicon came out at a third of the measured value, and a bulk diamond-like carbon at under a tenth. Three carbon films read 0.8 to 1.5 at room temperature, and 0.4 to 0.9 at 100 K.", "cautions": ["Some of these results are doubtful; see the notes after them."], "at_300_k_w_per_m_k": 1.54, "along_x_y_and_z_at_300_k_w_per_m_k": [1.5, 1.32, 1.81], "by_temperature_w_per_m_k": {"100 K": 0.516, "150 K": 0.869, "200 K": 1.16, "250 K": 1.38, "300 K": 1.54, "400 K": 1.76, "500 K": 1.89, "600 K": 1.98}, "notes_on_the_results": {"cautions": ["In this cell, halving or doubling the Gaussian changes the value at 300 K by 13%.", "In this cell, halving or doubling the Gaussian changes the value at 100 K by 33%."]}}, "dielectric_response": {"method": "Perturbation theory in r²SCAN+rVV10 by our DFT code, on a shifted 2×2×2 mesh, with the ions' part from the harmonic modes at Γ. One soft mode can dominate that part in a cell.", "known_error": "These weren't checked against measurements, and defect levels in a quenched cell's gap can inflate them. In 16 cells the electronic constant was a median 7% above that of a method in VASP, and the static one 11%.", "electronic_dielectric_constant": 10.2, "static_dielectric_constant": 14.1, "mean_born_charges_e": {"B": 1.35, "C": -2.36, "Si": 2.64}}, "run_times": ["r²SCAN+rVV10 relaxation, perturbation theory with a field and Allen–Feldman sums in our DFT code (100 atoms): 455 s on 16 vCPUs (AMD EPYC)."]}